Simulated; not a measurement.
{"formula": "TbB4", "space_group": "P4/mbm", "property": "the elastic constants, and the bulk, shear and Young's moduli", "method": {"name": "small strains, starting from the crystal as relaxed in LDA", "program": "our DFT code", "run_in": "LDA", "as_run": ["Our DFT code strained the relaxed crystal, in LDA."], "in_general": "The cell is strained slightly along each independent direction, its atoms are relaxed, and the elastic constants are read from the stresses, in the ground state's own method and magnetic order. The moduli are Hill's means for a dense polycrystal at 0 K. They say how a perfect crystal gives at first, and nothing of when it yields or breaks. Our DFT code, VASP or ABINIT gives the forces and stresses, and our own scripts fit the constants to them. Outside our DFT code they also relax the atoms, and they correct VASP's stress for its cutoff.", "caveats": ["Our PAW files hold the 4f electrons of Tb in the core, as those of a trivalent ion, so its 4f moments and levels are left out unless a method treats that shell by name."]}, "notes": ["Our DFT code strained the relaxed crystal, in LDA."], "values": {"bulk_modulus_in_GPa": 198, "shear_modulus_in_GPa": 158, "Young's_modulus_in_GPa": 374}, "structure": {"cell": {"a": 7.015, "c": 3.965}, "sites": [["Tb", "4g", 0.1834, 0.6834, 0], ["B", "4e", 0, 0, 0.2036], ["B", "4h", 0.4129, 0.9129, 0.5], ["B", "8j", 0.0389, 0.176, 0.5]], "relaxed_in": "LDA", "starting_structure": "a measured one from the Crystallography Open Database"}, "notes_on_the_results": {"notes": ["Elastic constants in GPa (atoms relaxed under strains of about 2%, x along a and y in the plane of a and b): C₁₁ = 481, C₁₂ = 88.8, C₁₃ = 43.1, C₃₃ = 472, C₄₄ = 126, C₆₆ = 140.", "A polycrystal, by Hill's mean: bulk modulus 198 GPa, shear modulus 158 GPa, Young's modulus 374 GPa, Poisson's ratio 0.18."]}, "run_times": {"this_calculation": ["Our DFT code, LDA relaxation in a fixed cell for the elastic constants, 4 runs (20 atoms, 1,700 k-points): from 2.1 min (5 steps) to 4.4 min (6 steps) on 16 vCPUs (Intel Xeon), summing to 12 min."]}}